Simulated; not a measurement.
{"material": "amorphous Y₀.₆La₀.₄O₁.₅ on 4H-SiC", "family": "amorphous insulators on GaN and silicon carbide", "design": {"channel": "4H-SiC", "host": "Y", "guest": "La", "share": 0.4, "nitrogen": 0}, "what": "one cell of amorphous Y₀.₆La₀.₄O₁.₅", "formula": "La15Y23O57", "method": "Quenched from the melt with the learned potential PET-MAD, which also gave the vibrations, and relaxed with its cell in r²SCAN (our DFT code). The gap with vibrations is from one snapshot, so its difference from the gap at rest is noisy. A gap is at Γ. It passes over one filled level for every 20 anions, and up to as many empty ones that are spread over fewer than ten atoms. The optical permittivity is from r²SCAN in VASP.", "check_against_measurements": {"summary": "Barriers for holes were compared with 18 photoemission values from three groups, mostly of simple oxides on GaN. A change of insulator within one group's values was 0.63 eV off, against 1.03 eV for predicting no change, but among the metal oxides alone it was hardly better than predicting no change. Barriers for electrons failed the same check (1.6 eV off, no better than no change), and oxynitrides, the interface's own dipole and the other properties are unchecked.", "properties": {"barrier for holes": {"bar": "missed, with an error in a change of 0.63 eV, where 0.5 was allowed and predicting no change gives 1.03", "least_change_taken_as_resolved": "0.65 eV"}}, "failed": {"barrier for electrons": "an error in a change of 1.63 eV, against a bar of 0.50 and 1.60 for predicting no change"}}, "known_limit": "Against 12 measured cases on GaN and SiC, ten of this method's conduction edges were within about 0.8 eV, as often high as low. MgO's was about 3 eV too low, and that of an oxide of Al and Ti 1.5 eV too high. So a change in the barrier for electrons between insulators was no better than predicting none.", "caveats": ["By our own rule, a cell is partly crystallised if its cations' strongest Bragg peak is over half a perfect crystal's. Glassy ones have 0.15 to 0.4 of it, and some lie between.", "The hybrid's gaps of these glasses can miss those of real films by about 2 eV either way. Silica's is 9.9 eV against a measured 8.9 (Afanas'ev and Stesmans, 2000), and MgO's barriers on GaN are 2.3 eV for holes and 0.1 for electrons, against a measured 1.2 and 2.8 (Supardan and colleagues, 2019)."], "quench_ps": 14.1, "partly_crystallised": false, "density_g_cm3": 5.283, "optical_permittivity_zz": 3.861, "gap_ev": {"r2scan": 3.91, "hse06": 4.878, "dielectric_dependent_pbe0": 5.691, "dielectric_dependent_pbe0_with_vibrations": 5.57}, "cations": {"La": {"anions_around": 6.133, "median_bond_angstrom": 2.444}, "Y": {"anions_around": 5.783, "median_bond_angstrom": 2.269}}, "largest_force_left_ev_angstrom": 0.041, "structure_from_learned_potential": {"lattice_angstrom": [[11.53, 0.0, 0.0], [0.0, 11.53, 0.0], [0.0, 0.0, 11.53]], "sites_fractional": [["O", 0.2435, 0.9074, 0.8977], ["La", 0.9317, 0.5781, 0.4485], ["O", 0.984, 0.6978, 0.2804], ["O", 0.1179, 0.3344, 0.9479], ["Y", 0.9508, 0.0347, 0.5704], ["O", 0.3814, 0.9907, 0.7064], ["O", 0.3655, 0.6198, 0.2593], ["O", 0.8135, 0.1437, 0.2387], ["O", 0.6344, 0.923, 0.25], ["O", 0.6359, 0.4367, 0.0425], ["O", 0.6315, 0.1803, 0.9947], ["O", 0.2947, 0.1083, 0.2026], ["O", 0.8904, 0.0352, 0.9571], ["Y", 0.7055, 0.28, 0.1446], ["La", 0.206, 0.3392, 0.5621], ["La", 0.3519, 0.9039, 0.5262], ["O", 0.5727, 0.6667, 0.1386], ["Y", 0.4285, 0.8566, 0.8516], ["O", 0.4728, 0.7785, 0.4249], ["O", 0.0698, 0.4266, 0.4193], ["Y", 0.6746, 0.082, 0.3804], ["Y", 0.9844, 0.3952, 0.085], ["Y", 0.2354, 0.9446, 0.094], ["Y", 0.1204, 0.8165, 0.345], ["O", 0.6229, 0.3983, 0.7576], ["Y", 0.9059, 0.6426, 0.7948], ["O", 0.3363, 0.431, 0.4388], ["O", 0.5764, 0.4371, 0.2743], ["O", 0.027, 0.9851, 0.2745], ["O", 0.0926, 0.6938, 0.8339], ["Y", 0.4338, 0.2915, 0.3306], ["La", 0.9263, 0.2789, 0.3752], ["O", 0.116, 0.5423, 0.0987], ["Y", 0.9839, 0.6848, 0.074], ["O", 0.5686, 0.1815, 0.2477], ["O", 0.0704, 0.8482, 0.0773], ["Y", 0.2356, 0.2391, 0.0812], ["Y", 0.6413, 0.4596, 0.4524], ["O", 0.1939, 0.5045, 0.6884], ["O", 0.587, 0.2746, 0.4817], ["O", 0.4732, 0.6856, 0.9127], ["O", 0.8798, 0.7876, 0.9025], ["Y", 0.7515, 0.2678, 0.6411], ["Y", 0.1537, 0.6824, 0.6463], ["O", 0.8584, 0.2793, 0.0062], ["O", 0.0598, 0.0255, 0.7432], ["Y", 0.7175, 0.0623, 0.8657], ["La", 0.5117, 0.0511, 0.1002], ["Y", 0.462, 0.5124, 0.1105], ["O", 0.8442, 0.4162, 0.2211], ["O", 0.411, 0.8806, 0.0729], ["Y", 0.7612, 0.4278, 0.8926], ["O", 0.8145, 0.4113, 0.5025], ["La", 0.6426, 0.7993, 0.5363], ["Y", 0.3793, 0.619, 0.4674], ["O", 0.1432, 0.9362, 0.4927], ["La", 0.4921, 0.2907, 0.8758], ["O", 0.7199, 0.6063, 0.8307], ["La", 0.4745, 0.1542, 0.6041], ["La", 0.9753, 0.2018, 0.8474], ["O", 0.9602, 0.6779, 0.6152], ["O", 0.5783, 0.7886, 0.7169], ["Y", 0.1792, 0.0879, 0.3602], ["O", 0.8759, 0.3517, 0.7595], ["La", 0.6725, 0.7522, 0.9681], ["Y", 0.0355, 0.8998, 0.8931], ["La", 0.2443, 0.0902, 0.811], ["La", 0.8256, 0.8533, 0.2759], ["La", 0.1993, 0.5077, 0.2812], ["O", 0.5481, 0.5851, 0.551], ["O", 0.8038, 0.7165, 0.1262], ["O", 0.3364, 0.7321, 0.6312], ["O", 0.3223, 0.1808, 0.4522], ["La", 0.5271, 0.5866, 0.7524], ["O", 0.6115, 0.1658, 0.7459], ["O", 0.1224, 0.0885, 0.0041], ["Y", 0.461, 0.7893, 0.2351], ["O", 0.3811, 0.4488, 0.9433], ["O", 0.9177, 0.5316, 0.9594], ["O", 0.065, 0.1779, 0.4927], ["O", 0.3342, 0.3734, 0.1863], ["La", 0.1979, 0.5111, 0.8948], ["O", 0.2818, 0.8826, 0.2861], ["O", 0.8424, 0.1113, 0.7187], ["O", 0.5532, 0.9937, 0.5026], ["O", 0.5933, 0.9375, 0.9287], ["Y", 0.965, 0.0922, 0.1262], ["O", 0.3705, 0.1519, 0.9696], ["O", 0.8163, 0.1568, 0.4914], ["Y", 0.7194, 0.5654, 0.2043], ["O", 0.3342, 0.256, 0.7187], ["O", 0.0659, 0.2503, 0.1982], ["O", 0.7406, 0.6364, 0.3807], ["O", 0.1821, 0.6625, 0.4482], ["O", 0.8162, 0.9118, 0.465]]}, "structure_after_r2scan": {"lattice_angstrom": [[11.5, 0.066, 0.011], [0.066, 12.042, 0.101], [0.011, 0.101, 11.441]], "sites_fractional": [["O", 0.2209, 0.9129, 0.9094], ["La", 0.9374, 0.5709, 0.4464], ["O", 0.9886, 0.7024, 0.2841], ["O", 0.1171, 0.3303, 0.9569], ["Y", 0.9246, 0.0517, 0.5827], ["O", 0.3858, 0.9914, 0.7276], ["O", 0.3752, 0.5922, 0.2571], ["O", 0.82, 0.1589, 0.2461], ["O", 0.6705, 0.9347, 0.2408], ["O", 0.6465, 0.4404, 0.0484], ["O", 0.6194, 0.19, 0.0053], ["O", 0.2887, 0.0857, 0.207], ["O", 0.8779, 0.052, 0.9685], ["Y", 0.7022, 0.2856, 0.1507], ["La", 0.2098, 0.3342, 0.5652], ["La", 0.3953, 0.8748, 0.5657], ["O", 0.5713, 0.6576, 0.1296], ["Y", 0.4147, 0.8793, 0.888], ["O", 0.4658, 0.7703, 0.3999], ["O", 0.0715, 0.4203, 0.4221], ["Y", 0.6896, 0.0699, 0.3756], ["Y", 0.9805, 0.3991, 0.0888], ["Y", 0.2078, 0.9391, 0.1039], ["Y", 0.1324, 0.8026, 0.359], ["O", 0.618, 0.4096, 0.7645], ["Y", 0.9069, 0.6542, 0.7954], ["O", 0.3355, 0.4303, 0.4419], ["O", 0.5831, 0.4232, 0.2703], ["O", 0.0536, 0.9854, 0.2673], ["O", 0.0941, 0.6661, 0.8436], ["Y", 0.4438, 0.2974, 0.3435], ["La", 0.9262, 0.2815, 0.3828], ["O", 0.1168, 0.5345, 0.1019], ["Y", 0.0015, 0.6829, 0.0774], ["O", 0.57, 0.1793, 0.26], ["O", 0.0253, 0.8608, 0.0739], ["Y", 0.2312, 0.2284, 0.093], ["Y", 0.6496, 0.4598, 0.4451], ["O", 0.1881, 0.4838, 0.6947], ["O", 0.5755, 0.2928, 0.5005], ["O", 0.4908, 0.7219, 0.8951], ["O", 0.8686, 0.8118, 0.8627], ["Y", 0.7366, 0.2812, 0.6475], ["Y", 0.1593, 0.6534, 0.6532], ["O", 0.8551, 0.2894, 0.0107], ["O", 0.0491, 0.045, 0.7457], ["Y", 0.7052, 0.08, 0.8776], ["La", 0.5023, 0.0595, 0.1153], ["Y", 0.4714, 0.4962, 0.1154], ["O", 0.8472, 0.4206, 0.2293], ["O", 0.4014, 0.8961, 0.0808], ["Y", 0.7576, 0.443, 0.8918], ["O", 0.8182, 0.4106, 0.5072], ["La", 0.6602, 0.7876, 0.4822], ["Y", 0.3838, 0.609, 0.4615], ["O", 0.2161, 0.9267, 0.47], ["La", 0.4823, 0.297, 0.8691], ["O", 0.7203, 0.6184, 0.8292], ["La", 0.4737, 0.1436, 0.5995], ["La", 0.9667, 0.2165, 0.852], ["O", 0.9674, 0.6661, 0.6141], ["O", 0.5773, 0.7869, 0.6497], ["Y", 0.188, 0.0825, 0.3777], ["O", 0.8679, 0.3573, 0.7639], ["La", 0.679, 0.7669, 0.963], ["Y", 0.0072, 0.9275, 0.8966], ["La", 0.238, 0.0921, 0.8174], ["La", 0.8578, 0.8669, 0.2475], ["La", 0.204, 0.4943, 0.2822], ["O", 0.5517, 0.5774, 0.5381], ["O", 0.8144, 0.7195, 0.1185], ["O", 0.344, 0.6936, 0.6362], ["O", 0.3231, 0.1935, 0.4543], ["La", 0.5298, 0.6065, 0.7405], ["O", 0.5989, 0.1786, 0.7495], ["O", 0.1137, 0.0949, 0.0088], ["Y", 0.4338, 0.7612, 0.2132], ["O", 0.3935, 0.4668, 0.9391], ["O", 0.9076, 0.5424, 0.9742], ["O", 0.0575, 0.164, 0.4964], ["O", 0.3382, 0.359, 0.1866], ["La", 0.1993, 0.4976, 0.9014], ["O", 0.2413, 0.7914, 0.2174], ["O", 0.8278, 0.1283, 0.7297], ["O", 0.5548, 0.9923, 0.492], ["O", 0.5922, 0.9476, 0.9349], ["Y", 0.9656, 0.1068, 0.1345], ["O", 0.3646, 0.1572, 0.973], ["O", 0.8023, 0.1663, 0.4992], ["Y", 0.7307, 0.5695, 0.189], ["O", 0.3325, 0.2456, 0.7186], ["O", 0.0632, 0.2553, 0.2017], ["O", 0.7446, 0.6207, 0.3738], ["O", 0.1826, 0.6472, 0.4522], ["O", 0.8279, 0.9279, 0.4505]]}, "run_times": ["r²SCAN and HSE06 on the channel's crystal in our DFT code (8 atoms): 8 s on 16 vCPUs (Intel Xeon).", "melt, quench and vibrations of the glass with PET-MAD, 6 runs (95 atoms): 1,734 to 2,114 s each on 4 vCPUs (AMD EPYC).", "r²SCAN relaxation of the glass in our DFT code, 6 runs (95 atoms): 116 to 530 s each on 16 vCPUs (AMD EPYC, Intel Xeon).", "levels of the glass in our DFT code, once with HSE06 and twice with dielectric-dependent PBE0, 6 runs (95 atoms): 254 to 1,457 s each on 16 vCPUs (AMD EPYC, Intel Xeon).", "melt and quench of the insulator on the channel with PET-MAD, 10 runs (270 atoms): 1,200 to 3,669 s each on 16 vCPUs (AMD EPYC).", "r²SCAN relaxation of the stack in our DFT code, 10 runs (366 atoms): 205 to 463 s each on 16 vCPUs (AMD EPYC, Intel Xeon)."]}